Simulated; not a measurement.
{"formula": "ZnO", "crystal": "ZnO", "space_group": "P6_3mc", "property": "how much a point defect lowers the lattice thermal conductivity", "of": {"defect": "Ni on Zn's site", "site": "2b (0.3333, 0.6667, -0.0003)", "charge": 1, "unpaired_electrons": 3, "guest's_distance_from_that_site_in_r²SCAN_Å": 0.0, "masses_amu": {"Ni": 58.7, "Zn": 65.4}, "1e20_per_cm3_as_percent_of_the_atoms": 0.12}, "series": ["Defects on Zn's site in ZnO, at a charge of +1, as scatterers of heat", "Ni on Zn's site in ZnO, at each charge, as a scatterer of heat", "Ni on Zn's site in different crystals, at a charge of +1, as a scatterer of heat"], "method": {"programs": "VASP 6.6.1 for the forces, phono3py 4.13 for three-phonon scattering and the Boltzmann equation, FourPhonon 1.3 for four-phonon scattering, and our own scripts for the sum over the three lowest branches, isotope scattering (by Tamura's formula), relaxations, force constants and T-matrix", "steps": ["The defect's spin and starting structure were taken from a separate search of ours in VASP, among several structures. By that search's energies in r²SCAN, set against HSE06's band edges, this is its stable charge for Fermi levels from 0 to 1.42 eV above the valence-band top, in a gap of 2.54 eV.", "It was relaxed in r²SCAN in supercells of 72 and 192 sites, and from r²SCAN's structure in HSE06 and in PBEsol in 72, each at that method's own lattice constants, in a uniform background charge, with its spin held. Since one k-point can distort a defect in the small supercell, r²SCAN relaxed it there with 3 symmetric ones, and the force that one alone then leaves was taken out of the other two methods' relaxations. Its distances and stretching constants are given for the large supercell in r²SCAN, and for the small one in the other two. ", "In each of those, force constants were calculated for the guest and its first neighbours, and for any far-moved or spin-bearing atoms and their neighbours, by moves of ±0.02 Å, with symmetry used for equivalent atoms. In r²SCAN's small supercell that was done for the nearest 18 atoms, out to about the second neighbours, and every method takes the outer ones' part from there. HSE06 and PBEsol take the change from the small supercell to the large one from r²SCAN. Further out, to about 9 Å, the change in the force constants comes from the defect's strain and the pure crystal's third-order constants.", "Each phonon's rate of scattering is the T-matrix's, which holds to all orders for one defect in an endless crystal (after Mingo and others, 2010). It's averaged over the defect's orientations, multiplied by the concentration, and added to the phonon's other rates. A rate that is given for a frequency is a weighted mean over the phonons within about 12% of it, each scaled to it as the fourth power (or within about 20% and as the square, for the pure crystal's). So near a sharp resonance it can be far from the rate at that very frequency. Mass and bonds interfere, so their separate parts don't add up to the whole. A resonance here is a frequency at which one scattering channel's phase shift rises through an odd multiple of π/2, where that channel scatters as strongly as it can. It may be sharp or very broad, and is counted only if the shift goes on by at least 0.1π before it falls back. The shifts are found with the crystal's spectrum smoothed over about 0.2% of its highest frequency, so a resonance that needs a sharper feature of that spectrum, such as a flat band's edge, isn't counted. In 200 tests on coarser grids of frequencies and wavevectors, 96% gave the same result within 3%. In the others the lowest resonance moved by up to 60%, or was found on only one grid.", "The pure crystal was relaxed in each method, at 0 K and with no thermal expansion. HSE06's was relaxed in r²SCAN with the hybrid's change in the forces and stress added, as found in a supercell of 72 atoms.", "Its harmonic force constants come from moving each atom by ±0.02 Å, in r²SCAN in a supercell of 192 atoms. HSE06's and PBEsol's are those, plus the method's own difference from r²SCAN in 72 atoms. Each supercell has one k-point, away from Γ, and a cutoff of 420 eV. The dipoles' long-range part has VASP's Born charges in PBEsol, and the electronic permittivity in r²SCAN from our DFT code. It's multiplied by 1.09 in HSE06 and 0.88 in PBEsol, as fitted to their distant force constants.", "Its third- and fourth-order constants were fitted to the forces in small, randomly shaken supercells, in r²SCAN and in PBEsol. HSE06 has no fit of its own. It takes r²SCAN's, with the third order multiplied by 0.94, the ratio of the two methods' cubic forces in one shaken supercell.", "The conductivity is the lattice's alone, with three-phonon, four-phonon and natural isotope scattering, and is a mean over directions unless one is named. Relaxation times were summed over a mesh of 10,625 wavevectors, except in the three lowest branches, which our own script summed over 6,000 distinct ones that crowd towards Γ. There the three- and four-phonon rates are interpolated, with the three-phonon ones near Γ calculated on meshes two and four times as fine. For longer waves than were calculated, both are taken to fall as the square of the frequency. What the full solution of the Boltzmann equation adds to the relaxation times' result was taken from a mesh of 2,025 wavevectors, and the tunnelling between branches was added."], "known_error": "This method missed our pass mark against measurements at 300 K. For 11 impurities that give few free carriers, r²SCAN's added thermal resistivity is typically off by a factor of 1.6, either way, where the mark was 1.5. The worst three are off by 2.5 to 3, and the conductivity itself typically by 22%. Of 21 pairs of their samples that differ clearly, 15 are in the right order. A twelfth impurity gave no result. No oxide is in that check. It's much worse for dopants that give free carriers. For five in Si, 3C-SiC and GaN, the measured added resistivity is typically four times r²SCAN's, and can be far more, probably because the carriers' own scattering is left out. So these values aren't those of a crystal with that many free carriers. The change in the force constants is cut off beyond the nearest atoms, in every method alike. Against r²SCAN's own forces for a frozen sound wave, on ten dopants, that put the bonds' part of the scattering off by about 10% in the middle of the acoustic band, and by a typical factor of 1.5 (2.7 at worst) at the lowest frequencies tested, either way. Against published calculations of 12 defects, r²SCAN's added resistivity is within 40% for nine. For three shallow dopants it's about two to four times smaller than theirs, which we haven't explained."}, "results": {"r²SCAN": {"mean_conductivity_at_300_K_without_free_carriers_W_per_m_K": {"pure": 45.6, "1e17 per cm³": 45.6, "1e18 per cm³": 45.6, "1e19 per cm³": 45.2, "1e20 per cm³": 41.8, "1e21 per cm³": 27.1}, "defects_per_cm3_that_lower_it_by": {"a tenth": 1.3e+20, "half": "over 1e21"}, "with_1e20_defects_per_cm3": {"fall_at_300_K_percent": 8.3, "added_thermal_resistivity_at_300_K_m_K_per_kW": 2.0, "conductivity_at_300_K_with_part_of_the_scattering_W_per_m_K": {"the change of mass alone": 45.4, "the change of the bonds alone": 42.2}, "other_conductivities_W_per_m_K": {"across c, at 300 K": {"pure": 44.1, "with_defects": 40.5}, "along c, at 300 K": {"pure": 48.6, "with_defects": 44.4}, "at 200 K": {"pure": 77.9, "with_defects": 68.3}, "at 400 K": {"pure": 31.5, "with_defects": 29.6}, "at 600 K": {"pure": 18.9, "with_defects": 18.2}, "with boundaries that limit free paths to 20 nm, at 300 K": {"pure": 11.0, "with_defects": 10.4}, "with boundaries that limit free paths to 100 nm, at 300 K": {"pure": 22.2, "with_defects": 20.5}, "with boundaries that limit free paths to 1000 nm, at 300 K": {"pure": 36.3, "with_defects": 33.2}}, "below_which_half_of_the_heat_is_carried_by_relaxation_times_at_300_K": {"frequency_THz": {"pure": 2.4}, "free_path_nm": {"pure": 98}}, "mean_scattering_rates_of_phonons_at_300_K_per_ns": {"1.5 THz": {"by_the_defects": 0.43, "by_their_mass_alone": 0.01, "by_their_bonds_alone": 0.4, "in_the_pure_crystal": 14}, "2 THz": {"by_the_defects": 1.2, "by_their_mass_alone": 0.037, "by_their_bonds_alone": 1.1, "in_the_pure_crystal": 22}, "3 THz": {"by_the_defects": 11, "by_their_mass_alone": 0.51, "by_their_bonds_alone": 10, "in_the_pure_crystal": 72}, "4 THz": {"by_the_defects": 16, "by_their_mass_alone": 0.89, "by_their_bonds_alone": 13, "in_the_pure_crystal": 120}}}, "lowest_resonance": "none up to 5.8 THz, below which over 90% of the pure crystal's heat is carried", "the_guest's_neighbours": [{"to": "4 O", "distance_Å": 1.88, "stretching_constant_eV_per_Å2": 8.7}], "Zn's_neighbours_in_the_pure_crystal": [{"to": "3 O", "distance_Å": 1.97, "stretching_constant_eV_per_Å2": 6.0}, {"to": "1 O", "distance_Å": 1.98, "stretching_constant_eV_per_Å2": 5.6}], "principal_stiffnesses_against_moving_that_atom_alone_eV_per_Å2": {"Ni": [15.8, 16.8, 16.8], "Zn in the pure crystal": [10.8, 11.5, 11.5]}}, "HSE06": {"mean_conductivity_at_300_K_without_free_carriers_W_per_m_K": {"pure": 51.5, "1e17 per cm³": 51.5, "1e18 per cm³": 51.5, "1e19 per cm³": 51.0, "1e20 per cm³": 47.2, "1e21 per cm³": 30.7}, "defects_per_cm3_that_lower_it_by": {"a tenth": 1.2e+20, "half": "over 1e21"}, "with_1e20_defects_per_cm3": {"fall_at_300_K_percent": 8.5, "added_thermal_resistivity_at_300_K_m_K_per_kW": 1.8, "conductivity_at_300_K_with_part_of_the_scattering_W_per_m_K": {"the change of mass alone": 51.4, "the change of the bonds alone": 47.5}, "other_conductivities_W_per_m_K": {"across c, at 300 K": {"pure": 50.4, "with_defects": 46.3}, "along c, at 300 K": {"pure": 53.7, "with_defects": 49.0}, "at 200 K": {"pure": 88.8, "with_defects": 77.6}, "at 400 K": {"pure": 35.4, "with_defects": 33.2}, "at 600 K": {"pure": 21.1, "with_defects": 20.2}, "with boundaries that limit free paths to 20 nm, at 300 K": {"pure": 11.0, "with_defects": 10.4}, "with boundaries that limit free paths to 100 nm, at 300 K": {"pure": 22.6, "with_defects": 20.8}, "with boundaries that limit free paths to 1000 nm, at 300 K": {"pure": 39.1, "with_defects": 35.5}}, "below_which_half_of_the_heat_is_carried_by_relaxation_times_at_300_K": {"frequency_THz": {"pure": 2.3}, "free_path_nm": {"pure": 140}}, "mean_scattering_rates_of_phonons_at_300_K_per_ns": {"1.5 THz": {"by_the_defects": 0.37, "by_their_mass_alone": 0.0089, "by_their_bonds_alone": 0.35, "in_the_pure_crystal": 11}, "2 THz": {"by_the_defects": 1.2, "by_their_mass_alone": 0.031, "by_their_bonds_alone": 1.1, "in_the_pure_crystal": 18}, "3 THz": {"by_the_defects": 8.6, "by_their_mass_alone": 0.4, "by_their_bonds_alone": 8.0, "in_the_pure_crystal": 66}, "4 THz": {"by_the_defects": 17, "by_their_mass_alone": 0.88, "by_their_bonds_alone": 14, "in_the_pure_crystal": 130}}}, "lowest_resonance": "none up to 5.7 THz, below which over 90% of the pure crystal's heat is carried", "the_guest's_neighbours": [{"to": "4 O", "distance_Å": 1.87, "stretching_constant_eV_per_Å2": 8.7}], "Zn's_neighbours_in_the_pure_crystal": [{"to": "3 O", "distance_Å": 1.98, "stretching_constant_eV_per_Å2": 5.6}, {"to": "1 O", "distance_Å": 1.99, "stretching_constant_eV_per_Å2": 5.2}], "principal_stiffnesses_against_moving_that_atom_alone_eV_per_Å2": {"Ni": [17.3, 18.2, 18.2], "Zn in the pure crystal": [10.6, 11.4, 11.4]}}, "PBEsol": {"mean_conductivity_at_300_K_without_free_carriers_W_per_m_K": {"pure": 44.0, "1e17 per cm³": 44.0, "1e18 per cm³": 43.9, "1e19 per cm³": 43.6, "1e20 per cm³": 40.7, "1e21 per cm³": 27.4}, "defects_per_cm3_that_lower_it_by": {"a tenth": 1.4e+20, "half": "over 1e21"}, "with_1e20_defects_per_cm3": {"fall_at_300_K_percent": 7.5, "added_thermal_resistivity_at_300_K_m_K_per_kW": 1.8, "conductivity_at_300_K_with_part_of_the_scattering_W_per_m_K": {"the change of mass alone": 43.8, "the change of the bonds alone": 41.0}, "other_conductivities_W_per_m_K": {"across c, at 300 K": {"pure": 42.8, "with_defects": 39.7}, "along c, at 300 K": {"pure": 46.3, "with_defects": 42.7}, "at 200 K": {"pure": 75.2, "with_defects": 66.8}, "at 400 K": {"pure": 30.4, "with_defects": 28.7}, "at 600 K": {"pure": 17.9, "with_defects": 17.3}, "with boundaries that limit free paths to 20 nm, at 300 K": {"pure": 10.4, "with_defects": 9.79}, "with boundaries that limit free paths to 100 nm, at 300 K": {"pure": 20.8, "with_defects": 19.3}, "with boundaries that limit free paths to 1000 nm, at 300 K": {"pure": 34.5, "with_defects": 31.7}}, "below_which_half_of_the_heat_is_carried_by_relaxation_times_at_300_K": {"frequency_THz": {"pure": 2.2}, "free_path_nm": {"pure": 110}}, "mean_scattering_rates_of_phonons_at_300_K_per_ns": {"1.5 THz": {"by_the_defects": 0.34, "by_their_mass_alone": 0.011, "by_their_bonds_alone": 0.31, "in_the_pure_crystal": 13}, "2 THz": {"by_the_defects": 1.1, "by_their_mass_alone": 0.04, "by_their_bonds_alone": 0.98, "in_the_pure_crystal": 22}, "3 THz": {"by_the_defects": 13, "by_their_mass_alone": 0.56, "by_their_bonds_alone": 11, "in_the_pure_crystal": 77}, "4 THz": {"by_the_defects": 16, "by_their_mass_alone": 0.93, "by_their_bonds_alone": 13, "in_the_pure_crystal": 120}}}, "lowest_resonance": "none up to 5.6 THz, below which over 90% of the pure crystal's heat is carried", "the_guest's_neighbours": [{"to": "4 O", "distance_Å": 1.89, "stretching_constant_eV_per_Å2": 7.4}], "Zn's_neighbours_in_the_pure_crystal": [{"to": "4 O", "distance_Å": 1.97, "stretching_constant_eV_per_Å2": 5.6}], "principal_stiffnesses_against_moving_that_atom_alone_eV_per_Å2": {"Ni": [13.7, 14.1, 14.1], "Zn in the pure crystal": [10.4, 10.9, 10.9]}}}, "agreement": "At 300 K, 1e20 of these defects per cm³ lower the mean conductivity by 8.3% in r²SCAN, 8.5% in HSE06 and 7.5% in PBEsol. So the methods agree closely on the added resistivity, whose largest value is 1.09 times the smallest. Beside that of the Zn that it replaces, the guest's mean stiffness is 46% higher in r²SCAN, 60% higher in HSE06 and 31% higher in PBEsol. In every method the change of the bonds alone scatters more than that of mass. None of them has a resonance in the range that was searched.", "structure": {"host": {"cell_in_Å": {"r²SCAN": {"a": 3.241, "c": 5.22}, "HSE06": {"a": 3.255, "c": 5.244}, "PBEsol": {"a": 3.236, "c": 5.225}}, "sites_in_r²SCAN": [["Zn", "2b", 0.3333, 0.6667, -0.0003], ["O", "2b", 0.3333, 0.6667, 0.3793]], "starting_structure": "a measured one from the Crystallography Open Database"}, "the_guest's_place_in_r²SCAN_as_fractions_of_the_cell": [0.332, 0.666, 0.0], "nearby_atoms_in_r²SCAN_in_Å_from_the_guest_with_x_along_a_and_y_in_the_plane_of_a_and_b": [["Ni", 0.0, 0.0, 0.0], ["O", 0.0, 0.0, 1.88], ["O", 1.55, -0.89, -0.59], ["O", 0.0, 1.79, -0.59], ["O", -1.55, -0.89, -0.59], ["Zn", 1.62, -0.93, -2.62], ["Zn", 0.0, 1.87, -2.62], ["Zn", -1.62, -0.93, -2.63], ["Zn", 1.64, -0.94, 2.62], ["O", 0.0, 0.0, -3.23], ["Zn", 0.0, 1.89, 2.62], ["Zn", -1.63, -0.94, 2.62], ["Zn", 1.62, -2.82, 0.01], ["Zn", -3.25, 0.02, 0.01], ["Zn", -1.61, -2.82, 0.01], ["Zn", -1.64, 2.81, 0.01], ["Zn", 3.26, 0.02, 0.01], ["Zn", 1.64, 2.81, 0.01]]}, "notes": {"on all the methods": ["These values are for this defect alone, spread at random, with no clusters or precipitates. The higher concentrations may be far more than the crystal can dissolve.", "A charged defect comes with free carriers or with other defects that balance its charge, and their own scattering is left out, as is any heat that carriers conduct. For a shallow dopant, the free carriers can scatter more than the dopant does.", "The charge's pull on the ions is included only within the supercell. In 16 tests in r²SCAN, carrying it on to 11 Å by Coulomb's law typically raised the added resistivity by about 10% (from −4 to +21%), so it's probably a little low here, unless other charges screen that pull. The rates at the lowest frequencies typically rose by half, and at most nearly threefold, while some others fell. In 56 more tests it moved the lowest resonance by over 10% in about a tenth, and at most by a factor of two.", "Scattering by the defect's spin, or by its hopping between equivalent distortions, is left out.", "Spin–orbit coupling is left out.", "In r²SCAN, the added resistivity at 1e20 per cm³ changes by 3.3% without the finest mesh of wavevectors, by relaxation times, and by 14% if the second neighbours' own force constants come from the strain alone.", "The pure crystal's own force constants and scattering rates were calculated once beforehand, in 715 core-hours, which the runs below leave out.", "VASP prints its BRMIX warning once in a charged cell's first, rough run, since that starts from neutral atoms' density. That one is harmless."]}, "run_times": ["r²SCAN relaxation in VASP, 3 runs (72 to 192 atoms): 1,263 to 13,300 s each on 32 vCPUs (AMD EPYC).", "r²SCAN relaxation in VASP (72 atoms): 1,641 s on 16 vCPUs (Intel Xeon).", "r²SCAN force constants in VASP, 7 runs (72 atoms): 1,497 to 2,811 s each on 16 vCPUs (AMD EPYC, Intel Xeon).", "the change in the force constants, and the supercell's stability, 8 runs: 1 to 3 s each on 4 vCPUs (AMD EPYC, Intel Xeon).", "r²SCAN force constants in VASP, 3 runs (192 atoms): 9,234 to 10,052 s each on 32 vCPUs (AMD EPYC, Intel Xeon).", "the T-matrix, and the Boltzmann equation in phono3py, 3 runs: 194 to 282 s each on 16 vCPUs (Intel Xeon).", "the scattering's phase shifts, for any resonances, 3 runs: 72 to 93 s each on 16 vCPUs (AMD EPYC).", "HSE06 relaxation in VASP (72 atoms): 2,184 s on 32 vCPUs (AMD EPYC).", "HSE06 single point, with the orbitals' phases, in VASP (72 atoms): 794 s on 32 vCPUs (Intel Xeon).", "HSE06 force constants in VASP, 3 runs (72 atoms): 3,762 to 4,811 s each on 32 vCPUs (AMD EPYC).", "PBEsol relaxation in VASP (72 atoms): 542 s on 16 vCPUs (AMD EPYC).", "PBEsol force constants in VASP (72 atoms): 2,215 s on 16 vCPUs (Intel Xeon)."]}